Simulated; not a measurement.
{"film": "amorphous In–Zn oxide (In:Zn = 1:5)", "defect": "an oxygen vacancy", "series": "Oxygen vacancies in amorphous In–Zn oxide (In:Zn = 1:5), from site to site", "method": "Plane-wave PAW DFT in our DFT code, at the one k-point (¼, ¼, ¼) and at the film's own fixed lattice. r²SCAN found the structures, with the middle of a smooth cutoff at 330 eV in the searches and then at 540 eV. HSE06, DD-PBE0 and HISS are single points at those structures, at 510 eV. DD-PBE0 has 1/ε∞ = 0.253 of exact exchange, by the film's calculated ε∞, and HISS is a double range-separated hybrid. An even number of electrons was relaxed without spin, and then tested for a lower magnetic state in r²SCAN, but in the hybrids only at saddles with a narrow gap. \"HSE06, relaxed\" is no single point, but has each structure converged again in HSE06. At each charge DFT relaxed starting structures about the site, and for a full shell that stayed there a learned potential proposed more. The lowest form at the site was taken, which needn't be the lowest in the cell. Where hops were searched, it then settled, step by step, into any lower minimum that it reaches with its electrons kept, either over less than 0.2 eV or, if that minimum is no hop away, by a way no higher than its lowest hop. Values are for the settled form unless they say otherwise. A vacancy lies at that O site of the perfect film which is left over when all O are matched to those by the least movement, so it can move while trapped electrons stay on some of the same metals. An ionised one often settles at another site, and its main level then includes that move. Annealing, which wasn't done, would let an ionised one find lower sites and the glass close up further about it, and so raise its levels. A formation energy has the Fermi level at the conduction edge, counts O from ½O₂ and H from ½H₂ at rest, and has Kumagai and Oba's correction for a charge's images. A level (q/q′) is the Fermi level at which those charges tie. Levels are counted from the same method's conduction edge in the perfect cell, with its atoms at rest, so a negative one is in the gap and a positive one in the band. That edge is at Γ, from a 2×2×2 mesh. Electrons that spread over more than a quarter of the atoms are the band's, and give no value. Atoms' shares and charges, lengths and harmonic wavenumbers are r²SCAN's. A free energy adds the ideal gas and three modes for each atom that comes or goes, and no other change in the film's vibrations or edges. To see whether the glass itself had relaxed, each full shell's form was undone, with any missing O put back in the best of up to 25 holes. A form one hop away wasn't, and may include such a gain. It's the end of one of the lowest few hops, and others may end lower. In, Ga and Zn count as bonded to O within 2.65, 2.35 and 2.5 Å, and to H within 2.45, 2.2 and 2.25. A bond to O is broken or made if it passes that by 0.15 Å on both sides. Coordinates are in Å from the O, the vacant site, the H or the middle of two H.", "film's_making": "The film is modelled by 6 cubic, periodic and stoichiometric cells of 150 atoms, with no surface and no hydrogen of their own. A learned potential cooled each from a melt, at 30 K/ps from 1,900 to 700 K, at no pressure. Most compositions were cooled more slowly, but those like this one then tend to crystallise. 2 more of this film's cells were dropped for beginning to crystallise. r²SCAN relaxed the cells to zero pressure, though a cube keeps a shear stress of about 1 GPa, and aged them: it put a vacancy (neutral, and +2) or a proton at each O, or a hydride beside each metal atom, relaxed, undid that and relaxed again, and kept any form that was over 0.04 eV lower with no O–O or metal–metal bond. A wider search can still find lower ones. A sputtered or ALD film isn't made so, and its structure may differ.", "known_errors": "At 34 sites r²SCAN's search was repeated with twice the effort and another seed. Of their 60 forms, 49 kept their energy within 0.05 eV. Seven came out lower, by up to 0.4 eV (about 30% of r²SCAN's gap), and four higher, by up to 0.75. Forms in five compositions were relaxed again in cells eight times as large, in r²SCAN at the lower cutoff and with no new search. Some bare vacancies then gave their electrons to the band, and fell by 0.4 to 1.5 eV (30% of r²SCAN's gap or more), so the small cell can hold forms that a film wouldn't. They were all three neutral ones whose filled level lay within 0.3 eV of the conduction edge, three of 13 from there to 0.7, and seven of nine at +1 within 0.6, but none of 13 deeper forms. With electrons kept at the defect, 39 levels moved by 0.05 eV (root mean square; 4% of that gap), and 81 formation energies by 0.06, but 20 others, in which more than five atoms move over 0.5 Å, by 0.18 (15%). At the same structures, 16 r²SCAN levels differed in VASP by 0.04 eV, and 40 formation energies by 0.07 (root mean squares; 3 and 5% of the gap). From each method's conduction edge, 29 levels lay on average 0.57 eV higher in r²SCAN than in the RPA with G₀W₀'s edge, and 0.40 higher in HSE06 (19 and 14% of G₀W₀'s gap). DD-PBE0's and HISS's differed from the RPA's by 2 and 5% of it (root mean squares), though their gaps are 17% wider. Where the ionised vacancy barely stays at its site, how far it settles depends on the search. ", "lab_check": "We found no measured thermodynamic level or formation energy of this defect in an amorphous film, so those and their trends with composition are unchecked. In crystalline ZnO, each method makes the vacancy deep, with no stable +1 charge, as is observed. Its filled level's depth there was 32% (1.0 eV) less than its absorption peak's energy in HSE06, which misses our bar of 0.8 eV, and 9 to 11% less in DD-PBE0 and HISS. With no bar set, 53 neutral vacancies' filled levels in amorphous InGaZnO₄ were compared with the mean optical depths of states in two sorts of transistor, which were put down to vacancies only by comparison with DFT. On average HSE06's were 17 and 31% too shallow, DD-PBE0's 36 and 13% too deep, and HISS's within 15%. HSE06's gap of amorphous InGaZnO₄ is 21% under measured ones, and DD-PBE0's and HISS's are 8 to 9% over.", "cell": {"atoms": "In12 Zn60 O78", "side_Å": 12.29, "film's_density_g/cm³": 5.92}, "site": "cell 4, site 79 (InZn3), an O that was chosen at random, apart from its cell's others", "that_O_in_the_perfect_film": {"its_metals_(and_how_many_O_each_has)": "Zn at 2.01 Å (4 O), Zn at 2.07 Å (4 O), Zn at 2.10 Å (5 O), In at 2.13 Å (5 O)", "Bader_charge_e": -1.28, "electron's_potential_energy_over_the_mean_at_O_eV": 0.05, "atoms_within_3.5_Å_xyz": "O 0.00 0.00 0.00; Zn -0.87 -1.14 1.41; Zn -1.60 -0.60 -1.17; Zn 1.73 -1.03 -0.59; In 0.92 1.74 0.82; O 1.82 -1.37 1.56; O 1.78 0.13 -2.23; O -2.69 -1.15 0.35; O -0.92 2.67 1.39; Zn -2.22 2.22 -0.10; O -2.44 1.00 -1.82; O -0.64 -3.01 0.99; O -0.94 -2.03 -2.35; O -1.61 0.02 2.83; O 1.23 2.96 -0.97; Zn 0.34 -0.81 -3.29; O 1.11 1.37 2.96; Zn -0.49 -3.33 -0.92; O 1.54 -3.02 -0.83"}, "cell's_gap_eV": {"r²SCAN": 0.86, "HSE06": 1.97, "DD-PBE0": 2.69, "HISS": 2.86, "HSE06, relaxed": 2.02}, "calculated_static_permittivity_in_the_correction": 12.1, "charges": [{"charge": "+2", "starting_structures": "29, of which 3 went to another place or bonding", "film's_change": {"furthest_move": "O by 1.15 Å", "move_over_0.5_Å": "2 O, 1 In and 2 Zn", "bonds_broken": "3 Zn–O", "bonds_made": "1 In–O and 2 Zn–O"}, "atoms_within_3.5_Å_xyz": "Zn 1.96 -1.14 -0.70; Zn -1.97 -0.98 -1.25; O 1.75 -1.24 1.37; O 1.61 0.08 -2.15; Zn -1.30 -1.60 1.82; O -2.22 0.84 -1.57; O -2.73 -1.24 0.46; Zn -2.15 2.17 -0.05; In 1.14 2.61 1.26; O -0.94 2.66 1.47; O -1.60 0.03 2.82; O -0.64 -3.14 0.96; O -1.01 -2.17 -2.36; Zn 0.26 -0.90 -3.28; O 1.31 3.00 -0.95", "formation_energy_eV": {"r²SCAN": 2.69, "HSE06": 2.95, "DD-PBE0": 3.59, "HISS": 3.9, "HSE06, relaxed": 2.99}, "of_which_the_images'_correction_in_r²SCAN_eV": 0.48, "a_lower_form_one_hop_away": {"hop": "the vacancy moves", "barrier_in_r²SCAN_eV": 0.73, "formation_energy_eV": {"r²SCAN": 1.56, "HSE06": 1.78, "DD-PBE0": 2.42, "HISS": 2.74, "HSE06, relaxed": 1.83}}}, {"charge": "+1", "starting_structures": "6, of which 6 gave electrons to the conduction band", "no_form": "r²SCAN found none here, and the hybrids weren't tried."}, {"charge": "0", "starting_structures": "38, of which 9 gave electrons to the conduction band", "trapped_electrons": {"of_the_highest_filled_level": "In with 4 O has 20% (and gains 0.61 e), Zn with 4 O has 5% (and gains 0.14 e)", "closest_of_those_metals": "In–Zn at 3.07 Å, against 3.21 in the perfect film"}, "film's_change": {"furthest_move": "Zn by 0.67 Å", "move_over_0.5_Å": "2 Zn and 1 O", "bonds_broken": "1 Zn–O", "bonds_made": "1 Zn–O"}, "atoms_within_3.5_Å_xyz": "In 1.05 1.64 0.84; Zn 1.85 -0.99 -0.54; Zn -1.99 -0.87 -1.26; O 1.76 -1.31 1.52; Zn -1.28 -1.52 1.81; O 1.63 0.09 -2.15; O -2.75 -1.18 0.45; Zn -2.14 2.20 -0.07; O -0.83 2.67 1.39; O -2.42 0.90 -1.76; O -1.61 0.07 2.86; O -0.68 -3.08 0.96; O -1.02 -2.09 -2.36; Zn 0.26 -0.83 -3.27; O 1.28 3.01 -0.91; O 1.54 -2.96 -0.83", "trapped_electrons'_Kohn–Sham_level_eV": {"r²SCAN": 0.23, "HSE06": -0.09, "DD-PBE0": -0.69, "HISS": -0.28, "HSE06, relaxed": -0.34}, "formation_energy_eV": {"r²SCAN": 3.69, "HSE06": 3.56, "DD-PBE0": 3.61, "HISS": 4.05, "HSE06, relaxed": 3.53}}], "level_(+2/0)_from_the_conduction_edge_eV": {"r²SCAN": 0.5, "HSE06": 0.31, "DD-PBE0": 0.01, "HISS": 0.07, "HSE06, relaxed": 0.27}, "that_level_with_the_lower_forms_one_hop_away_eV": {"r²SCAN": 1.06, "HSE06": 0.89, "DD-PBE0": 0.6, "HISS": 0.65, "HSE06, relaxed": 0.85}, "stable_charge_at_the_conduction_edge,_before_any_hop": {"r²SCAN": "+2", "HSE06": "+2", "DD-PBE0": "+2", "HISS": "+2", "HSE06, relaxed": "+2"}, "those_methods_agree_on_it": true, "notes": ["At charge +2, the film doesn't go back once the defect is undone, but in r²SCAN stays 0.13 eV over where it began.", "At charge 0, in r²SCAN, HSE06 and HISS, the highest filled level lies over the conduction edge or within 0.3 eV of it, so in a larger cell the band may take its electrons.", "At charge 0, r²SCAN's search found a way under 0.2 eV high on which it gives electrons to the conduction band."], "note_on_the_runs": "A run of rough relaxations has up to four, with the time of all and the steps of the longest.", "run_times": ["rough r²SCAN relaxations of a search, in our DFT code, 32 runs (149 to 150 atoms): 76 to 1,119 s each on 4 vCPUs (AMD EPYC, Intel Xeon).", "relaxations with a learned potential, and not DFT, 2 runs (149 atoms): 5 to 6 s each on one shared H100.", "r²SCAN relaxation and single point, in our DFT code, 4 runs (149 to 150 atoms): 228 to 490 s each on 8 vCPUs (AMD EPYC, Intel Xeon).", "single points in HSE06, DD-PBE0, HISS, with the search for lower states, in our DFT code, 2 runs (149 atoms): 42 to 43 s each on one H100.", "HSE06 relaxation and single point, in our DFT code, 2 runs (149 atoms): 22 to 34 s each on one H100.", "the molecule O₂ in each method, in our DFT code (2 atoms): 44 s on one H200.", "r²SCAN force constants by finite differences, in our DFT code (150 atoms): 228 s on 8 vCPUs (Intel Xeon).", "rough r²SCAN relaxations of a search, in our DFT code (150 atoms): 9 s on one H200.", "r²SCAN relaxation and single point, in our DFT code (150 atoms): 10 s on one H200.", "single points in HSE06, DD-PBE0, HISS, with the search for lower states, in our DFT code (150 atoms): 34 s on one H200.", "HSE06 relaxation and single point, in our DFT code (150 atoms): 20 s on one H200.", "single points in r²SCAN, HSE06, DD-PBE0, HISS, with the search for lower states, in our DFT code (150 atoms): 89 s on one H200.", "single points in HSE06, with the search for lower states, in our DFT code (150 atoms): 38 s on one H200."]}